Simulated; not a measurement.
{"formula": "Ba2RhC2", "space_group": "P-3m1", "property": "optical response and colour of a metal", "method": {"name": "r²SCAN", "program": "dft", "known_error": "In our tests on 21 metals, its reflectance near 633 nm missed the measured one by 4 percentage points in the median, but by 19 to 28 in copper, TiN and AuAl₂, and in an earlier test by 38 in VN."}, "notes": ["The spectrum is that of independent particles, without local fields or spin–orbit coupling. The free electrons' damping isn't calculated, but taken as 0.1 eV. The transitions between bands are smeared by 0.1 eV, and their lifetimes, which would smooth peaks and dips, are left out.", "A reflectance is a flat surface's at normal incidence, and the colour is that of its mirror reflection in daylight. They and ε are means over polarisations. The film is free-standing and has that mean ε, and the sunlight is AM1.5G. The sphere is far smaller than the wavelength, and a value for a range is a mean over photon energy.", "The lowest plasmon is taken as the first energy at which ε₁ rises through zero with an ε₂ under 2, or under 5 if that zero is sharp. The strongest peak of energy loss can lie far higher."], "structure": {"cell": {"a": 5.058, "c": 5.321}, "sites": [["Ba", "2d", "1/3", "2/3", 0.2706], ["Rh", "1a", 0, 0, 0], ["C", "2c", 0, 0, 0.378]], "relaxed_in": "r²SCAN", "starting_structure": "a calculated one, made by putting other elements into a structure from the Materials Project or the Crystallography Open Database and relaxing it with the learned potential PET-OMat"}, "values": {"unscreened_plasma_energy_of_free_electrons_eV": 3.18, "least_unscreened_plasma_energy_over_polarisations_eV": 2.24, "polarisation_of_plasmon_and_onset": "along c", "lowest_plasmon_eV": 1.15, "interband_onset_eV": null, "width_of_clear_window_above_plasmon_eV": 0.0, "reflectance_percent": {"450 nm": 38, "550 nm": 40, "633 nm": 35, "650 nm": 34}, "permittivity_at_633_nm": {"ε1": 7.8, "ε2": 6.7}, "interband_ε2": {"0.5 eV": 13, "0.75 eV": 3.3, "1 eV": 1.9, "1.25 eV": 2.1, "1.5 eV": 4.6, "2 eV": 6.7, "3 eV": 9.4, "5 eV": 4.0}, "colour_CIELAB": {"L*": 69, "a*": -3, "b*": 1, "C*": 4}, "sunlight_absorbed_by_an_opaque_piece_percent": 64, "daylight_through_a_10_nm_film_percent": 42, "width_of_hyperbolic_range_eV": 0.0, "absorption_of_a_small_sphere_in_water_um2_per_um3": {"400 to 700 nm": 16, "700 to 1350 nm": 7.0}, "mean_interband_ε2_from_800_to_2500_nm": 4.0}, "ground_state": {"method": "r²SCAN", "program": "dft", "energy_above_hull_meV_per_atom": 0, "magnetic_order": "none"}, "notes_on_the_results": {"notes": ["The free electrons' plasma energy is 3.18 eV (2.2 across c and 4.5 along c). The plasmon is given for light polarised along c, where the crystal conducts best. With the transitions between bands, the lowest plasmon lies at 1.15 eV, where that polarisation's ε₁ rises through zero and ε₂, with the free electrons' part, is 3.2. With such a loss a zero counts only if its width is under a fifth of its energy, and this one's width is 0.15 eV, which depends on the assumed damping. By axis, the lowest plasmons are: none under 8 eV (a zero at 0.95 eV is too damped) across c and 1.15 eV along c.", "Up to 8 eV, the mean ε₂ of the transitions between bands has local peaks of 14 at 0.4 eV, 11 at 2.4 eV and 4.2 at 7.5 eV. For light polarised along c, the ε₂ of the transitions between bands is already over 1 at 0.3 eV, the lowest energy that is looked at, so no onset is given. It is over 1 at the plasmon, so no clear window, in which it would stay under 1, opens there.", "At 633 nm, by axis, ε is 11 + 3.3i across c and 1.4 + 14i along c. Depending on the polarisation, it reflects 30% across c and 45% along c, a contrast of 15 points.", "Between 0.5 and 5 eV, a small sphere of it in water absorbs with its most prominent peak at 1.07 eV, where its cross-section for each volume is 17 μm² per μm³ and ε is −3.5 + 3.2i for the polarisation that absorbs most. By 5 eV that cross-section has risen further, to 64. The sphere's plasmon needs ε₁ near −3.5 and a small ε₂.", "From 4.28 eV to 5.87 eV, ε₁ is negative for one polarisation and positive for another, and that is the widest of several such stretches. But to count as hyperbolic it has to be larger in size than ε₂ in both, and no such range is 0.05 eV wide. Within that stretch it comes nearest at 5.36 eV, where ε is 1.1 + 3.8i across c and −1.1 + 3.9i along c."]}, "run_times": {"this_property": ["r²SCAN single point with independent-particle optics (5 atoms, 600 k-points, 49 empty bands, k·p interpolation between the k-points): 5.8 min on 4 vCPUs (AMD EPYC)."]}}